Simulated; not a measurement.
{"formula": "SrNiAs2", "space_group": "Cmcm", "property": "plasma frequency and Fermi velocity", "method": {"name": "r²SCAN", "program": "The DFT code and BoltzTraP2 26.3.1", "known_error": "In our tests on 28 metals, its plasma frequencies missed the measured ones by 13% in the median and were mostly too high, most of all in the magnets Fe and FeSn, at 1.7 and 2.6 times the measured."}, "notes": ["BoltzTraP2 interpolated the bands from 1480 irreducible k-points. The sums over the Fermi surface are at 300 K, without spin–orbit coupling. The plasma frequency is Drude's, unscreened. All electrons are taken to have one mean free path λ, which isn't calculated. Correlations that make electrons heavier are left out."], "values": {"plasma_frequency_eV": 3.77, "rms_fermi_velocity_1e5_m_per_s": 5.71, "resistivity_times_mean_free_path_1e-16_ohm_m2": 21.3, "lowest_plasma_frequency_eV": 2.28, "highest_plasma_frequency_eV": 4.69, "resistivity_times_mean_free_path_along_best_axis_1e-16_ohm_m2": 15.2, "resistivity_times_mean_free_path_along_worst_axis_1e-16_ohm_m2": 50.7}, "structure": {"cell": {"a": 4.42, "b": 16.346, "c": 4.425}, "sites": [["Sr", "4c", 0, 0.1054, 0.25], ["Ni", "4c", 0, 0.312, 0.25], ["As", "4c", 0, 0.4567, 0.25], ["As", "4c", 0, 0.7492, 0.25]], "relaxed_in": "r²SCAN", "starting_structure": "a calculated one, made by putting other elements into a structure from the Materials Project or the Crystallography Open Database and relaxing it with the learned potential PET-OMat"}, "ground_state": {"method": "r²SCAN", "program": "dft", "energy_above_hull_meV_per_atom": 0, "magnetic_order": "none"}, "notes_on_the_results": {"notes": ["The plasma frequency is 4.69 eV along c, 3.93 along a and 2.28 along b, with a root mean square of 3.77. On their own k-mesh, these sums have 0.33 states per eV and atom at the Fermi level.", "The resistivity times λ is 15.2 × 10⁻¹⁶ Ω m² along c, 18.2 along a and 50.7 along b, with a harmonic mean of 21.3."]}, "run_times": {"this_property": ["r²SCAN single point with band energies (8 atoms, 280 k-points, bands at 112 k-points): 22 s on 4 vCPUs (AMD EPYC).", "r²SCAN single point with band energies, 6 runs (8 atoms, 280 k-points): from 12 s (bands at 240 k-points) to 24 s (bands at 1,480 k-points) on 16 vCPUs (AMD EPYC), summing to 98 s.", "BoltzTraP2, band interpolation and Boltzmann transport, 4 runs (8 atoms, 6 bands): from 6 s (572 irreducible k-points) to 11 s (1,480 irreducible k-points) on 4 vCPUs (Intel Xeon), summing to 32 s.", "Together these used 30 vCPU-minutes."]}}